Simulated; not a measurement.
{"formula": "Ag2AsS2", "space_group": "C2/m", "property": "optical response and colour of a metal", "method": {"name": "r²SCAN", "program": "dft", "known_error": "In our tests on 21 metals, its reflectance near 633 nm missed the measured one by 4 percentage points in the median, but by 19 to 28 in copper, TiN and AuAl₂, and in an earlier test by 38 in VN."}, "notes": ["The spectrum is that of independent particles, without local fields or spin–orbit coupling. The free electrons' damping isn't calculated, but taken as 0.1 eV. The transitions between bands are smeared by 0.1 eV, and their lifetimes, which would smooth peaks and dips, are left out.", "A reflectance is a flat surface's at normal incidence, and the colour is that of its mirror reflection in daylight. They and ε are means over polarisations. The film is free-standing and has that mean ε, and the sunlight is AM1.5G. The sphere is far smaller than the wavelength, and a value for a range is a mean over photon energy. The dip is the lowest clear local minimum from 390 to 750 nm, and its place is only rough.", "The lowest plasmon is taken as the first energy at which ε₁ rises through zero with an ε₂ under 2, or under 5 if that zero is sharp. The strongest peak of energy loss can lie far higher. Over 8 eV ε₁ often grazes zero, so the plasmon can be many eV wide, and another zero could have counted. Its energy hasn't been tested against measurement."], "caution": "Some of these results are doubtful; see the notes after them.", "values": {"unscreened_plasma_energy_of_free_electrons_eV": 2.32, "least_unscreened_plasma_energy_over_polarisations_eV": 0.41, "polarisation_of_plasmon_and_onset": "in the direction in which the crystal conducts best", "lowest_plasmon_eV": 16.86, "interband_onset_eV": null, "reflectance_percent": {"450 nm": 26, "550 nm": 21, "633 nm": 24, "650 nm": 25}, "permittivity_at_633_nm": {"ε1": 5.2, "ε2": 3.6}, "dip_in_reflectance": {"wavelength_nm": 560, "reflectance_percent": 21}, "interband_ε2": {"0.5 eV": 3.2, "0.75 eV": 1.9, "1 eV": 2.3, "1.25 eV": 5.0, "1.5 eV": 5.1, "2 eV": 3.3, "3 eV": 5.7, "5 eV": 5.8}, "colour_CIELAB": {"L*": 54, "a*": 4, "b*": -5, "C*": 6}, "sunlight_absorbed_by_an_opaque_piece_percent": 68, "daylight_through_a_10_nm_film_percent": 68, "width_of_hyperbolic_range_eV": 0.87, "absorption_of_a_small_sphere_in_water_um2_per_um3": {"400 to 700 nm": 10, "700 to 1350 nm": 11}, "mean_interband_ε2_from_800_to_2500_nm": 3.4}, "structure": {"cell": {"a": 13.83, "b": 3.966, "c": 8.89, "beta": 110.08}, "sites": [["Ag", "4i", 0.0826, 0, 0.3962], ["Ag", "4i", 0.3297, 0, 0.975], ["As", "4i", 0.3471, 0, 0.3969], ["S", "4i", 0.193, 0, 0.2056], ["S", "4i", 0.453, 0, 0.2559]], "relaxed_in": "r²SCAN", "starting_structure": "a calculated one from the Alexandria database"}, "ground_state": {"method": "r²SCAN", "program": "dft", "energy_above_hull_meV_per_atom": 61, "magnetic_order": "none"}, "notes_on_the_results": {"notes": ["The free electrons' plasma energy is 2.32 eV (4.0 along b, 0.5 along a and 0.4 perpendicular to the ab plane). The plasmon is given for light polarised in the direction in which the crystal conducts best. That polarisation's ε₁ first rises through zero at 1.83 eV, but with an ε₂ of 3.4 that is too damped to count as a plasmon. With such a loss a zero counts only if its width is under a fifth of its energy, and this one's width is more than that energy. The lowest zero that is sharp, or has little loss, is the plasmon at 16.86 eV.", "Up to 8 eV, the mean ε₂ of the transitions between bands has local peaks of 3.1 at 0.5 eV, 5.5 at 1.4 eV, 6.5 at 4.1 eV and 7.1 at 6.3 eV. For light polarised in the direction in which the crystal conducts best, the ε₂ of the transitions between bands is already over 1 at 0.3 eV, the lowest energy that is looked at, so no onset is given. But it falls under 1 higher up. Counting only energies below 5 eV, it stays there longest from 0.61 eV, and that stretch ends at 0.87 eV. A clear window, in which it stays under 1 just above the plasmon, is looked for only where the plasmon lies under 5 eV.", "At 633 nm, depending on the polarisation, the reflectance runs from 21 to 27%, a contrast of 6 points.", "Between 0.5 and 5 eV, a small sphere of it in water absorbs with its most prominent peak at 1.83 eV, where its cross-section for each volume is 14 μm² per μm³ and ε is −0.01 + 3.4i for the polarisation that absorbs most. By 5 eV that cross-section has risen further, to 32. The sphere's plasmon needs ε₁ near −3.5 and a small ε₂.", "From 0.3 eV, the lowest energy that is looked at, to 1.17 eV the crystal is hyperbolic: ε₁ is negative for one polarisation and positive for another, and in both larger in size than ε₂. The loss matters least at 0.75 eV, where ε is −20 + 4.2i along b and 10 + 1.9i perpendicular to the ab plane. Its upper end is set by the negative ε₁, and just beyond it ε is −3.6 + 3.7i along b.", "r²SCAN puts the filled d bands of Ag too high, so any transitions from them begin too low, in a true metal by some tenths of an eV. Its free electrons move almost only along one direction. Such a metal often opens a gap by a Peierls distortion, which needs a larger cell or less symmetry than the relaxation allows.", "The remaining notes are on the crystal's structure and ground state.", "The crystal lies 61 meV per atom above another structure of this formula, one from the Materials Project in space group Pc."]}, "run_times": {"this_property": ["r²SCAN single point with independent-particle optics (10 atoms, 288 k-points, 131 bands, k·p interpolation between the k-points): 38 s on 16 vCPUs (AMD EPYC)."]}}